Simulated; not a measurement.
{"formula": "Ba2Co3F10", "space_group": "C2/m", "property": "magnetic ground state among collinear orders", "method": {"name": "r²SCAN+U (U = 2.3 eV on Co)", "program": "dft", "known_error": "On oxides and halides with a U in our tests, it told rightly whether a magnet has a net moment or is an antiferromagnet in 158 of 184, missed measured ordered moments by 0.3 μB on average, and gave an order to 10 of 11 that really have none. Its competing phases and elements may have used one too. Put on one zero, their energies agreed within 0.13 meV per atom in nine of ten, but about one magnetic run in fifty ended in another state."}, "notes": ["The moments are spins alone, and a site's is that within a sphere whose radius is about 0.4 of its atom's shortest bond.", "A label such as Co1 counts that element's sites, in the structure's order.", "In our tests on five chlorides and bromides, the gap in r²SCAN with a U was up to 1.5 eV too narrow. We have tested no fluoride, whose gap may be several eV too narrow."], "caution": "Some of these results are doubtful; see the notes after them.", "structure": {"cell": {"a": 18.703, "b": 6.064, "c": 7.803, "beta": 111.41}, "sites": [["Ba", "4i", 0.1144, 0, 0.7189], ["Ba", "4i", 0.2197, 0, 0.3142], ["Co", "4g", 0, 0.2437, 0], ["Co", "4i", 0.3232, 0, 0.978], ["Co", "4i", 0.4248, 0, 0.5428], ["F", "4e", 0.25, 0.25, 0], ["F", "4h", 0, 0.2728, 0.5], ["F", "4i", 0.0148, 0, 0.1867], ["F", "4i", 0.2615, 0, 0.7117], ["F", "4i", 0.3637, 0, 0.2559], ["F", "4i", 0.483, 0, 0.818], ["F", "8j", 0.1127, 0.2353, 0.0302], ["F", "8j", 0.1496, 0.2581, 0.4728]], "relaxed_in": "r²SCAN+U (U = 2.3 eV on Co)", "starting_structure": "a calculated one from the Alexandria database"}, "values": {"magnetic_order": "antiferromagnetic", "kind_of_order_is_decided_in_this_method": true, "net_moment_μB_per_formula_unit": 0.0, "site_moments_μB": {"Co1": [2.63, -2.63], "Co2": [2.6, -2.6], "Co3": [2.62, -2.62], "F3": [0.06, -0.06], "F4": [0.04, -0.04], "F8": [0.03, -0.03]}, "list_of_orders": [{"order": "the ground state's order (spins opposed in none of the Co1–Co1 pairs at 2.96 Å, all of the Co3–Co3 pairs at 3.12 Å, all of the Co1–Co2 pairs at 3.60 Å, all of the Co1–Co3 pairs at 3.67 Å, all of the Co2–Co3 pairs at 4.11 Å and all of the Co2–Co2 pairs at 4.18 Å)", "energy_meV_per_magnetic_atom": -14.4}, {"order": "spins opposed in none of the Co1–Co1 pairs at 2.96 Å, none of the Co3–Co3 pairs at 3.12 Å, none of the Co1–Co2 pairs at 3.60 Å, all of the Co1–Co3 pairs at 3.67 Å, all of the Co2–Co3 pairs at 4.11 Å and all of the Co2–Co2 pairs at 4.18 Å", "energy_meV_per_magnetic_atom": -13.2}, {"order": "spins opposed in none of the Co1–Co1 pairs at 2.96 Å, all of the Co3–Co3 pairs at 3.12 Å, half of the Co1–Co2 pairs at 3.60 Å, half of the Co1–Co3 pairs at 3.67 Å, all of the Co2–Co3 pairs at 4.11 Å and all of the Co2–Co2 pairs at 4.18 Å", "energy_meV_per_magnetic_atom": -12.3}, {"order": "parallel spins", "energy_meV_per_magnetic_atom": 0}]}, "ground_state": {"method": "r²SCAN+U", "program": "dft", "energy_above_hull_meV_per_atom": 0}, "notes_on_the_results": {"notes": ["By their coarse meshes of k-points, the list's energies can be several meV off.", "Spins are parallel out to 2.96 Å, and opposed in all of the Co3–Co3 pairs at 3.12 Å and in all of the Co1–Co2 pairs at 3.60 Å. The pairs that F bridges at over 140° are Co–F–Co at 4.11 Å (170°) and 4.18 Å (180°), all opposed.", "This is the lowest state found from 45 collinear starts. The list's distances and energies, per Co, are from rougher runs with fewer k-points, on the structure relaxed from parallel spins. With the full k-points, and relaxed only where that promised a gain, this state lies 14.3 meV per Co below parallel spins. Relaxing this order promised next to no gain, so its structure is the one to which the parallel start relaxed. The list leaves out further states, from −11.6 up.", "The electrons with a U may settle in several states, and this is the lowest that a search found in this cell."]}}